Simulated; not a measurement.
{"formula": "Rh2FeIn", "space_group": "P4/mmm", "property": "optical response and colour of a metal", "method": {"name": "r²SCAN", "program": "dft", "known_error": "In our tests on 21 metals, its reflectance near 633 nm missed the measured one by 4 percentage points in the median, but by 19 to 28 in copper, TiN and AuAl₂, and in an earlier test by 38 in VN."}, "notes": ["The spectrum is that of independent particles, without local fields or spin–orbit coupling. The free electrons' damping isn't calculated, but taken as 0.1 eV. The transitions between bands are smeared by 0.1 eV, and their lifetimes, which would smooth peaks and dips, are left out.", "A reflectance is a flat surface's at normal incidence, and the colour is that of its mirror reflection in daylight. They and ε are means over polarisations. The film is free-standing and has that mean ε, and the sunlight is AM1.5G. The sphere is far smaller than the wavelength, and a value for a range is a mean over photon energy.", "These are the figures of the magnetic order that is given, and can change much with that order. The plasma energy and colour can be far off if the moments are false.", "The lowest plasmon is taken as the first energy at which ε₁ rises through zero with an ε₂ under 2, or under 5 if that zero is sharp. The strongest peak of energy loss can lie far higher. Over 8 eV ε₁ often grazes zero, so the plasmon can be many eV wide, and another zero could have counted. Its energy hasn't been tested against measurement.", "The remaining notes are on the crystal's structure and ground state.", "r²SCAN puts the magnetic metals Cr, Fe and Co too low in energy beside many of their compounds, so one that has been made can seem unstable, most of all where that element is among its competing phases.", "r²SCAN can give a metal moments that are too large, or that the real one lacks, and can choose the wrong order."], "caution": "The crystal's structure or ground state is in some doubt; see the notes after the results.", "values": {"unscreened_plasma_energy_of_free_electrons_eV": 2.86, "least_unscreened_plasma_energy_over_polarisations_eV": 2.7, "polarisation_of_plasmon_and_onset": "along c", "lowest_plasmon_eV": 16.65, "interband_onset_eV": null, "reflectance_percent": {"450 nm": 62, "550 nm": 60, "633 nm": 59, "650 nm": 59}, "permittivity_at_633_nm": {"ε1": 4.2, "ε2": 32}, "interband_ε2": {"0.5 eV": 35, "0.75 eV": 25, "1 eV": 24, "1.25 eV": 27, "1.5 eV": 36, "2 eV": 31, "3 eV": 16, "5 eV": 6.1}, "colour_CIELAB": {"L*": 82, "a*": 1, "b*": -2, "C*": 2}, "sunlight_absorbed_by_an_opaque_piece_percent": 42, "daylight_through_a_10_nm_film_percent": 14, "width_of_hyperbolic_range_eV": 0.0, "absorption_of_a_small_sphere_in_water_um2_per_um3": {"400 to 700 nm": 11, "700 to 1350 nm": 3.0}, "mean_interband_ε2_from_800_to_2500_nm": 28}, "structure": {"cell": {"a": 4.349, "c": 3.15}, "sites": [["Rh", "2e", 0, 0.5, 0.5], ["Fe", "1a", 0, 0, 0], ["In", "1c", 0.5, 0.5, 0]], "relaxed_in": "r²SCAN", "starting_structure": "a calculated one from the Alexandria database"}, "ground_state": {"method": "r²SCAN", "program": "dft", "energy_above_hull_meV_per_atom": 50, "magnetic_order": "antiferromagnetic"}, "notes_on_the_results": {"notes": ["The free electrons' plasma energy is 2.86 eV (2.7 across c and 3.2 along c). The plasmon is given for light polarised along c, where the crystal conducts best. That polarisation's ε₁ first rises through zero at 0.73 eV, but with an ε₂ of 15 that is too damped to count as a plasmon. The lowest zero that is sharp, or has little loss, is the plasmon at 16.65 eV.", "Up to 8 eV, the mean ε₂ of the transitions between bands has a local peak of 37 at 1.6 eV. For light polarised along c, the ε₂ of the transitions between bands is already over 1 at 0.3 eV, the lowest energy that is looked at, so no onset is given. A clear window, in which it stays under 1 just above the plasmon, is looked for only where the plasmon lies under 5 eV.", "The absorption of a small sphere of it in water has no strong, clear peak between 0.5 and 5 eV, but rises to 67 μm² per μm³ by 5 eV. The sphere's plasmon needs ε₁ near −3.5 and a small ε₂.", "From 4.83 eV to 5.95 eV, ε₁ is negative for one polarisation and positive for another, and that is the widest of several such stretches. But to count as hyperbolic it has to be larger in size than ε₂ in both, and no such range is 0.05 eV wide. Within that stretch it comes nearest at 4.96 eV, where ε is −0.83 + 6.5i across c and 0.68 + 5.4i along c.", "The remaining notes are on the crystal's structure and ground state.", "Another structure of this formula, one from the Materials Project in space group Fm-3m, lies 31 meV per atom below the crystal."]}, "run_times": {"this_property": ["r²SCAN single point with independent-particle optics (8 atoms, 720 k-points, 180-point k-mesh for the optics, 132 bands, k·p interpolation between the k-points, spin-polarised): 4.5 min on 4 vCPUs (Intel Xeon)."]}}